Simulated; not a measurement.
{"formula": "LaTi3O7", "space_group": "P2_1/m", "property": "phonon spectrum", "method": {"name": "harmonic phonons by finite displacements in r²SCAN+U", "program": "The DFT code for the forces and phonopy 4.13 for the interpolation, with our own scripts for the force constants and sums", "known_error": "In our tests of r²SCAN on magnetic insulators, mostly with a U, the highest optical frequency at Γ, without any longitudinal shift, was typically 1% from the measured one and at worst 35% (17 crystals), and the entropy, which lacks the spins' part, up to 22% too low (4)."}, "notes": ["The force constants are from frozen waves at 8 distinct wavevectors, on a superlattice that is at least 7 Å across.", "Its magnetic state has less symmetry than its space group, as has any distortion that comes with it, which can split modes, and where it makes two kinds of one named point, the softer is listed.", "The LO–TO splitting is from Born charges and ε∞ found by perturbation theory with PBEsol+U, on the crystal as relaxed in PBEsol+U, with a U of 4 eV on Ti, so the longitudinal modes and the highest frequency are less sure than the rest.", "The optical frequencies at Γ are without the shift of the longitudinal modes.", "The sums over the modes are given whether or not the crystal survives to each temperature, and leave out anharmonicity, thermal expansion and the spins' part.", "An instability between the calculated wavevectors could be missed, as could a weak one to a uniform strain.", "The Debye temperature is that of a Debye spectrum with the same mean frequency, and can lie far from the usual one, which rests on the sound waves.", "Wavevectors q are in the reciprocal axes of the conventional cell.", "The remaining notes are on the crystal's structure and ground state.", "r²SCAN+U can choose the wrong magnetic order, or give one to a crystal that really has none.", "A U can give moments to a compound with one d electron that really has none, as it does the metal SrVO₃, and VO₂, whose ions really pair."], "caution": "Some of these results are doubtful; see the notes after them.", "values": {"has_imaginary_modes": false, "highest_frequency_cm-1": 821, "optical_frequencies_at_gamma_cm-1": [66, 91, 100, 100, 116, 117, 120, 147, 152, 157, 167, 173, 175, 199, 210, 219, 220, 234, 239, 239, 250, 251, 272, 272, 276, 293, 300, 300, 312, 312, 334, 339, 347, 347, 360, 364, 376, 384, 397, 411, 420, 429, 437, 447, 465, 471, 488, 493, 494, 507, 515, 517, 546, 549, 564, 567, 598, 612, 623, 674, 683, 709, 737], "highest_longitudinal_frequency_at_gamma_cm-1": 802, "frequencies_at_zone_boundary_cm-1": {"q = (0, 0, 1/2)": [52, 52, 54, 68, 73, 96, 114, 114, 118, 118, 135, 136, 157, 166, 170, 176, 200, 206, 213, 225, 233, 239, 247, 249, 265, 270, 277, 280, 292, 304, 305, 324, 326, 337, 338, 347, 347, 362, 365, 384, 391, 402, 416, 428, 432, 442, 463, 470, 486, 487, 495, 498, 508, 509, 535, 556, 564, 567, 584, 623, 633, 635, 684, 700, 710, 740], "q = (0, 1/2, 0)": [55, 55, 98, 98, 136, 136, 145, 145, 153, 153, 163, 164, 191, 191, 209, 209, 230, 231, 241, 242, 261, 261, 282, 282, 307, 307, 317, 318, 340, 340, 358, 358, 359, 359, 366, 367, 383, 383, 396, 396, 399, 399, 428, 429, 465, 465, 477, 477, 499, 499, 504, 505, 529, 530, 546, 546, 582, 582, 615, 616, 620, 622, 702, 703, 742, 742], "q = (0, 1/2, 1/2)": [57, 57, 97, 97, 128, 128, 144, 144, 156, 157, 164, 164, 189, 189, 214, 215, 225, 225, 241, 241, 264, 264, 284, 284, 309, 310, 319, 319, 339, 340, 352, 353, 356, 356, 371, 371, 380, 380, 390, 390, 403, 403, 424, 424, 473, 473, 486, 486, 497, 497, 504, 505, 522, 522, 546, 546, 582, 582, 616, 616, 620, 622, 702, 703, 742, 742], "q = (1/2, 0, 1/2)": [74, 78, 86, 87, 96, 100, 102, 128, 134, 142, 148, 150, 168, 169, 169, 179, 205, 214, 216, 218, 224, 234, 250, 253, 269, 270, 280, 290, 290, 304, 305, 308, 310, 320, 324, 346, 346, 350, 368, 386, 401, 418, 423, 429, 435, 441, 453, 460, 487, 488, 489, 492, 493, 515, 524, 564, 567, 575, 591, 623, 633, 663, 668, 679, 715, 820], "q = (1/2, 0, 0)": [74, 79, 82, 88, 89, 97, 101, 118, 139, 145, 147, 151, 166, 169, 179, 184, 203, 205, 220, 221, 222, 242, 253, 255, 268, 270, 276, 293, 300, 301, 304, 309, 309, 318, 326, 334, 347, 357, 379, 397, 399, 402, 414, 426, 435, 442, 453, 469, 477, 488, 491, 492, 498, 518, 520, 565, 566, 581, 604, 623, 629, 632, 672, 700, 719, 821], "q = (1/2, 1/2, 0)": [75, 75, 97, 97, 127, 127, 145, 145, 147, 147, 180, 181, 198, 198, 229, 229, 235, 236, 253, 253, 260, 260, 285, 285, 302, 302, 304, 304, 310, 310, 345, 345, 364, 365, 370, 370, 380, 380, 387, 387, 416, 416, 442, 442, 458, 458, 487, 487, 499, 499, 515, 515, 527, 527, 549, 549, 584, 584, 613, 614, 623, 625, 702, 704, 741, 742], "q = (1/2, 1/2, 1/2)": [75, 75, 95, 95, 130, 130, 141, 142, 150, 150, 180, 180, 206, 207, 214, 215, 241, 241, 248, 248, 273, 273, 281, 281, 301, 301, 305, 305, 310, 310, 342, 342, 357, 357, 369, 369, 381, 382, 384, 384, 421, 421, 450, 450, 469, 469, 475, 476, 499, 499, 510, 510, 525, 525, 553, 553, 584, 584, 613, 614, 623, 624, 702, 704, 742, 742]}, "dispersion_cm-1": {"(ζ, 0, 0)": {"ζ = 0": [0, 0, 0, 66, 94, 100, 100, 117, 120, 129, 147, 157, 163, 167, 173, 175, 199, 210, 220, 220, 234, 239, 239, 251, 258, 272, 272, 288, 293, 300, 311, 312, 331, 334, 339, 347, 347, 360, 364, 376, 384, 411, 420, 428, 429, 447, 463, 471, 477, 488, 494, 507, 515, 515, 540, 549, 564, 567, 598, 612, 623, 663, 674, 683, 709, 797], "ζ = 1/4*": [48, 48, 70, 80, 96, 103, 108, 118, 119, 126, 150, 155, 161, 166, 172, 188, 201, 209, 209, 226, 234, 234, 245, 255, 264, 269, 269, 294, 294, 303, 308, 313, 323, 327, 331, 337, 349, 362, 369, 386, 389, 407, 423, 426, 432, 446, 456, 462, 478, 488, 493, 499, 506, 516, 533, 565, 567, 567, 598, 623, 625, 640, 672, 704, 709, 810], "ζ = 1/2": [74, 79, 82, 88, 89, 97, 101, 118, 139, 145, 147, 151, 166, 169, 179, 184, 203, 205, 220, 221, 222, 242, 253, 255, 268, 270, 276, 293, 300, 301, 304, 309, 309, 318, 326, 334, 347, 357, 379, 397, 399, 402, 414, 426, 435, 442, 453, 469, 477, 488, 491, 492, 498, 518, 520, 565, 566, 581, 604, 623, 629, 632, 672, 700, 719, 821]}, "(0, ζ, 0)": {"ζ = 0": [0, 0, 0, 66, 91, 100, 109, 116, 120, 121, 147, 152, 157, 167, 175, 175, 199, 210, 219, 220, 234, 239, 249, 250, 256, 272, 276, 293, 300, 300, 312, 312, 334, 339, 344, 347, 360, 364, 376, 384, 392, 397, 411, 420, 437, 439, 447, 465, 471, 493, 494, 507, 515, 517, 546, 549, 555, 567, 599, 612, 623, 674, 683, 709, 737, 751], "ζ = 1/4*": [54, 60, 70, 95, 101, 105, 127, 130, 143, 154, 166, 179, 185, 189, 195, 209, 211, 216, 234, 242, 244, 255, 267, 274, 285, 289, 297, 305, 317, 320, 331, 335, 338, 345, 356, 362, 364, 369, 379, 382, 397, 409, 423, 429, 437, 444, 467, 479, 491, 497, 502, 505, 509, 515, 550, 553, 561, 586, 596, 612, 622, 674, 699, 702, 726, 743], "ζ = 1/2": [55, 55, 98, 98, 136, 136, 145, 145, 153, 153, 163, 164, 191, 191, 209, 209, 230, 231, 241, 242, 261, 261, 282, 282, 307, 307, 317, 318, 340, 340, 358, 358, 359, 359, 366, 367, 383, 383, 396, 396, 399, 399, 428, 429, 465, 465, 477, 477, 499, 499, 504, 505, 529, 530, 546, 546, 582, 582, 615, 616, 620, 622, 702, 703, 742, 742]}, "(0, 0, ζ)": {"ζ = 0": [0, 0, 0, 66, 93, 100, 100, 117, 120, 121, 147, 152, 157, 167, 173, 175, 199, 210, 220, 224, 234, 239, 239, 251, 258, 272, 272, 277, 293, 300, 302, 312, 334, 335, 347, 347, 347, 364, 376, 377, 387, 411, 420, 425, 429, 447, 464, 471, 476, 488, 494, 501, 507, 515, 540, 549, 564, 567, 587, 612, 623, 641, 683, 709, 713, 756], "ζ = 1/4*": [30, 30, 45, 65, 84, 94, 110, 112, 116, 125, 136, 155, 157, 166, 171, 174, 198, 208, 216, 223, 234, 239, 243, 250, 266, 268, 271, 279, 293, 303, 303, 316, 327, 339, 347, 347, 348, 360, 369, 385, 387, 407, 416, 428, 429, 447, 463, 469, 483, 488, 494, 498, 509, 512, 537, 553, 564, 567, 586, 623, 623, 637, 684, 704, 714, 746], "ζ = 1/2": [52, 52, 54, 68, 73, 96, 114, 114, 118, 118, 135, 136, 157, 166, 170, 176, 200, 206, 213, 225, 233, 239, 247, 249, 265, 270, 277, 280, 292, 304, 305, 324, 326, 337, 338, 347, 347, 362, 365, 384, 391, 402, 416, 428, 432, 442, 463, 470, 486, 487, 495, 498, 508, 509, 535, 556, 564, 567, 584, 623, 633, 635, 684, 700, 710, 740]}}, "density_of_states": {"bin_width_cm-1": 50, "percent_of_modes": [0, 6, 7, 8, 10, 9, 10, 10, 7, 9, 6, 5, 5, 2, 3, 1, 0]}, "mean_frequency_cm-1": 357, "mean_frequency_by_element_cm-1": {"La": 115, "Ti": 301, "O": 416}, "debye_temperature_of_the_mean_frequency_K": 686, "widest_gap_cm-1": 0, "zero_point_energy_meV_per_atom": 66.5, "vibrational_free_energy_meV_per_atom": {"50 K": 66, "100 K": 65, "200 K": 57, "298 K": 41, "600 K": -43, "1000 K": -210}, "vibrational_entropy_J_per_K_mol_atoms": {"50 K": 1.1, "100 K": 4.2, "200 K": 11.8, "298 K": 18.7, "600 K": 33.7, "1000 K": 45.9}, "isochoric_heat_capacity_J_per_K_mol_atoms": {"50 K": 2.4, "100 K": 7.2, "200 K": 15.0, "298 K": 19.1, "600 K": 23.2, "1000 K": 24.3}, "isochoric_specific_heat_at_298_K_J_per_g_K": 0.533, "mean_on_site_force_constant_N_per_m": {"La": 150, "Ti": 316, "O": 189}, "rms_displacement_along_one_axis_at_298_K_Å": null, "rms_displacement_along_one_axis_at_0_K_Å": null, "rms_displacement_by_axis_at_298_K_Å": null}, "structure": {"cell": {"a": 6.495, "b": 3.899, "c": 10.5, "beta": 96.39}, "sites": [["La", "2e", 0.0019, 0.25, 0.1613], ["Ti", "2e", 0.253, 0.25, 0.6526], ["Ti", "2e", 0.5432, 0.25, 0.8961], ["Ti", "2e", 0.6948, 0.25, 0.5529], ["O", "2e", 0.2405, 0.25, 0.8364], ["O", "2e", 0.3627, 0.25, 0.4834], ["O", "2e", 0.4663, 0.25, 0.0778], ["O", "2e", 0.5539, 0.25, 0.7165], ["O", "2e", 0.7708, 0.25, 0.3644], ["O", "2e", 0.8403, 0.25, 0.9369], ["O", "2e", 0.9485, 0.25, 0.6527]], "relaxed_in": "r²SCAN+U (U = 1.4 eV on Ti)", "starting_structure": "a guess, made by putting other elements into another crystal's structure, and relaxing or resizing it with learned potentials"}, "ground_state": {"method": "r²SCAN+U", "program": "dft", "energy_above_hull_meV_per_atom": 12, "magnetic_order": "antiferromagnetic"}, "notes_on_the_results": {"notes": ["No mode is imaginary at the wavevectors that were calculated. Between them the interpolation dips to 23i cm⁻¹ in a few modes, which is probably its own error.", "The zone's boundary is listed only where a wave doubles the cell. The softest mode there has 57% of its kinetic energy on La, 27% on Ti and 16% on O, and moves the atoms mostly along a. La moves furthest.", "The spectrum has no gap wider than 6 cm⁻¹.", "The displacements are unsettled and may be far off, and the sums at 50 to 200 K are less sure than the rest, since they rest on the longest waves, which the interpolation makes too soft.", "The forces are those of its calculated antiferromagnetic order at 0 K.", "The dispersion's lines are in the reciprocal axes of the conventional cell, and run from Γ up to the wave that doubles the primitive cell. A point with * is interpolated, which is least sure for the lowest branches, and can make a real mode imaginary. At ζ = 0 the longitudinal modes have their shift for that direction. On a superlattice under 10 Å across, a low mode with * can be off by half or more, as one was in our test of HfVGe. The moments make some equivalent directions unlike. Each line is only one of those, and its indices don't say which. Here the interpolation may well make the lowest modes too soft."]}, "run_times": {"this_property": ["r²SCAN+U single point, 298 runs (spin-polarised): from 87 s (44 atoms, 120 k-points) to 5.9 min (88 atoms, 60 k-points) on 16 vCPUs (AMD EPYC), summing to 19 h.", "PBEsol+U single point, 3 runs (44 atoms, spin-polarised): from 14 s (18 k-points) to 47 s (72 k-points) on 16 vCPUs (AMD EPYC), summing to 75 s.", "PBEsol+U search for the lowest filling of the orbitals (44 atoms, 6 k-points, spin-polarised, light settings): 89 s on 4 vCPUs (AMD EPYC).", "PBEsol+U relaxation (44 atoms, 18 k-points, spin-polarised, 9 steps): 39 s on 16 vCPUs (AMD EPYC).", "PBEsol+U single point with band energies, 3 runs (44 atoms, 72 k-points, spin-polarised): from 38 s (bands at 15 k-points) to 81 s (bands at 81 k-points) on 16 vCPUs (AMD EPYC), summing to 3.0 min.", "PBEsol+U DFPT permittivity and Born charges with their ground state (44 atoms, 30 k-points, further k-points of its own for the field's response, spin-polarised): 2.6 min on 16 vCPUs (AMD EPYC).", "phonopy, phonon spectrum and thermal properties from given force constants (22 atoms): 37 s on 4 vCPUs (Intel Xeon).", "phonopy, phonon density of states from given force constants (22 atoms): 11 s on 4 vCPUs (Intel Xeon).", "phonopy, phonon dispersion from given force constants (22 atoms): 2 s on 4 vCPUs (Intel Xeon).", "Together these used 301 vCPU-hours."]}}